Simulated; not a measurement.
{"formula": "Zr3Pd4", "space_group": "R-3", "property": "phonon spectrum", "method": {"name": "harmonic phonons by finite displacements in r²SCAN", "program": "Our DFT code for the forces and phonopy 4.13 for the interpolation, with our own scripts for the force constants and sums", "known_error": "In our tests of r²SCAN, 11 of 136 crystals with a measured structure had an imaginary mode, and in 7 crystals whose lowest mode was at 20i to 73i cm⁻¹, VASP's lay within 9 cm⁻¹ of it."}, "notes": ["The electrons are smeared by 0.15 eV, which weakens any anomaly that comes from the Fermi surface.", "The zone's boundary is listed only where a wave doubles the cell.", "The k-points can move a metal's low modes far: in our tests a denser mesh raised one by half in one metal, and made a large imaginary one real in another.", "A negative frequency is an imaginary one.", "Wavevectors q are in the reciprocal axes of the conventional cell. After ≡ comes the shortest equivalent one."], "caution": "Some of these results are doubtful; see the notes after them.", "structure": {"cell": {"a": 12.562, "c": 5.549}, "sites": [["Zr", "18f", 0.0426, 0.2164, 0.2236], ["Pd", "3a", 0, 0, 0], ["Pd", "3b", 0, 0, 0.5], ["Pd", "18f", 0.054, 0.2695, 0.7078]], "relaxed_in": "r²SCAN", "starting_structure": "a calculated one from the Materials Project"}, "values": {"has_imaginary_modes": null, "highest_frequency_cm-1": 198, "optical_frequencies_at_gamma_cm-1": [36, 36, 37, 69, 72, 72, 83, 83, 91, 93, 93, 100, 100, 106, 106, 117, 117, 126, 128, 128, 138, 139, 139, 144, 145, 153, 153, 169, 169, 169, 170, 170, 172, 172, 185, 185, 191, 195, 198], "frequencies_at_zone_boundary_cm-1": {"q = (0, 1/2, 1) ≡ (1/2, 1/2, 0)": [9, 35, 35, 42, 42, 49, 72, 75, 77, 80, 84, 86, 88, 97, 102, 107, 110, 112, 116, 119, 123, 126, 127, 136, 136, 136, 147, 150, 150, 156, 159, 160, 168, 172, 175, 176, 179, 186, 186, 190, 192, 195], "q = (1/2, 0, 1/2)": [14, 33, 49, 55, 65, 67, 69, 76, 80, 86, 90, 93, 98, 102, 107, 112, 115, 116, 120, 126, 129, 131, 133, 134, 143, 145, 146, 151, 151, 153, 157, 163, 168, 169, 173, 174, 180, 182, 186, 189, 192, 196], "q = (0, 0, 3/2) ≡ (0, 1, 1/2)": [20, 20, 53, 53, 67, 72, 74, 74, 77, 85, 85, 93, 96, 96, 113, 113, 114, 114, 119, 119, 133, 133, 135, 141, 142, 142, 148, 152, 152, 156, 156, 160, 167, 167, 170, 170, 186, 191, 191, 191, 191, 194]}, "dispersion_cm-1": {"(ζ, 0, 0)": {"ζ = 0": [0, 0, 0, 36, 36, 37, 69, 72, 72, 83, 83, 91, 93, 93, 100, 100, 106, 106, 117, 117, 126, 128, 128, 138, 139, 139, 144, 145, 153, 153, 169, 169, 169, 170, 170, 172, 172, 185, 185, 191, 195, 198], "ζ = 3/4*": [-11, 34, 37, 40, 46, 56, 70, 74, 76, 81, 82, 85, 87, 93, 104, 106, 109, 114, 119, 121, 123, 127, 130, 133, 134, 138, 142, 151, 153, 155, 159, 162, 169, 172, 174, 177, 182, 182, 188, 189, 191, 196], "ζ = 1": [-13, 35, 35, 43, 43, 60, 71, 71, 80, 80, 84, 85, 85, 89, 106, 108, 108, 118, 121, 121, 126, 128, 128, 129, 133, 138, 138, 152, 153, 153, 161, 161, 170, 170, 174, 178, 181, 181, 189, 189, 189, 195], "ζ = 3/2": [9, 35, 35, 42, 42, 49, 72, 75, 77, 80, 84, 86, 88, 97, 102, 107, 110, 112, 116, 119, 123, 126, 127, 136, 136, 136, 147, 150, 150, 156, 159, 160, 168, 172, 175, 176, 179, 186, 186, 190, 192, 195]}, "(ζ, ζ, 0)": {"ζ = 0": [0, 0, 0, 36, 36, 37, 69, 72, 72, 83, 83, 91, 93, 93, 100, 100, 106, 106, 117, 117, 126, 128, 128, 138, 139, 139, 144, 145, 153, 153, 169, 169, 169, 170, 170, 172, 172, 185, 185, 191, 195, 198], "ζ = 1/3*": [17, 28, 31, 38, 48, 51, 72, 73, 78, 79, 81, 86, 87, 92, 101, 104, 111, 112, 114, 120, 124, 127, 129, 135, 137, 138, 145, 150, 152, 155, 160, 162, 168, 172, 174, 176, 179, 185, 186, 190, 192, 197], "ζ = 1/2": [9, 35, 35, 42, 42, 49, 72, 75, 77, 80, 84, 86, 88, 97, 102, 107, 110, 112, 116, 119, 123, 126, 127, 136, 136, 136, 147, 150, 150, 156, 159, 160, 168, 172, 175, 176, 179, 186, 186, 190, 192, 195]}, "(0, 0, ζ)": {"ζ = 0": [0, 0, 0, 36, 36, 37, 69, 72, 72, 83, 83, 91, 93, 93, 100, 100, 106, 106, 117, 117, 126, 128, 128, 138, 139, 139, 144, 145, 153, 153, 169, 169, 169, 170, 170, 172, 172, 185, 185, 191, 195, 198], "ζ = 3/4*": [42, 43, 43, 53, 53, 67, 67, 73, 80, 80, 86, 90, 90, 97, 100, 112, 112, 115, 121, 121, 129, 131, 131, 137, 137, 138, 147, 151, 151, 151, 162, 162, 167, 167, 170, 181, 181, 182, 186, 189, 191, 191], "ζ = 1": [-13, 35, 35, 43, 43, 60, 71, 71, 80, 80, 84, 85, 85, 89, 106, 108, 108, 118, 121, 121, 126, 128, 128, 129, 133, 138, 138, 152, 153, 153, 161, 161, 170, 170, 174, 178, 181, 181, 189, 189, 189, 195], "ζ = 3/2": [20, 20, 53, 53, 67, 72, 74, 74, 77, 85, 85, 93, 96, 96, 113, 113, 114, 114, 119, 119, 133, 133, 135, 141, 142, 142, 148, 152, 152, 156, 156, 160, 167, 167, 170, 170, 186, 191, 191, 191, 191, 194]}}, "density_of_states": {"bin_width_cm-1": 10, "percent_of_modes": [0, 1, 2, 3, 2, 3, 4, 6, 7, 5, 5, 7, 7, 7, 7, 7, 6, 7, 8, 5], "percent_imaginary": 0.1}, "mean_frequency_cm-1": null, "zero_point_energy_meV_per_atom": null, "vibrational_entropy_J_per_K_mol_atoms": null, "isochoric_heat_capacity_J_per_K_mol_atoms": null}, "ground_state": {"method": "r²SCAN", "program": "our DFT code", "energy_above_hull_meV_per_atom": 19, "magnetic_order": "none"}, "notes_on_the_results": {"notes": ["The force constants are from frozen waves at 4 distinct wavevectors, on a superlattice that is at least 11 Å across. The softest waves were calculated again with more k-points. One more wave was calculated, where the interpolation was imaginary.", "It isn't settled whether any mode is imaginary. The lowest calculated mode is 13i cm⁻¹ at q = (1, 0, 0), a wave that triples the cell. That mode's stiffness is within the calculation's noise of zero. It has 82% of its kinetic energy on Pd and 18% on Zr. Pd moves furthest.", "The sums over the modes don't count as values, since they need every mode to be real, which is in doubt. With every imaginary mode taken as a real one of the same size, the sums over the zone give a mean frequency of 122 cm⁻¹, a zero-point energy of 22.8 meV per atom, and at 298 K an entropy of 41.3 and a heat capacity of 24.1 J/(K·mol of atoms).", "The dispersion's lines are in the reciprocal axes of the conventional cell, and run from Γ up to the wave that doubles the primitive cell. A point with * is interpolated, which is least sure for the lowest branches, and can make a real mode imaginary. A mode with * that lies below the lowest calculated one may be the interpolation's own error. Here the interpolation may well make the lowest modes too soft."]}, "run_times": {"this_property": ["Our DFT code, r²SCAN single point, 111 runs: from 35 s (14 atoms, 352 k-points) to 12 min (28 atoms, 512 k-points) on 16 vCPUs, summing to 5.6 h.", "phonopy, phonon spectrum and thermal properties from given force constants (14 atoms): 3 s on 4 vCPUs (AMD EPYC).", "phonopy, phonon density of states from given force constants (14 atoms): 3 s on 4 vCPUs (AMD EPYC).", "phonopy, phonon dispersion from given force constants (14 atoms): 1 s on 4 vCPUs (AMD EPYC).", "Together these used 90 vCPU-hours."]}}